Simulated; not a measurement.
{"formula": "Rb3Se2S", "space_group": "P-62m", "property": "lattice thermal conductivity", "of": {"temperature_K": 600}, "method": {"name": "the phonons' Boltzmann equation with three-phonon, four-phonon and isotope scattering, and wave-like tunnelling between branches, on forces from r²SCAN+rVV10", "program": "The DFT code, phono3py 4.13 and FourPhonon 1.3, with our own scripts for the force constants", "known_error": "In our tests near 300 K, some in PBEsol, crystals that were too anharmonic for this method or had imaginary modes came out at 0.3 to 4 times the measured value."}, "notes": ["Se and S are ordered here on sites with like surroundings, over which a real sample may mix them at random. The conductivity is the ordered model's. Scattering by disorder is left out, so the disordered alloy's may be several times lower, above all where it mixes unlike masses.", "An element's sites are numbered in the order in which the structure lists them.", "Wavevectors q are in the reciprocal axes of the conventional cell.", "The remaining notes are on the crystal's structure and ground state.", "The gap in r²SCAN+rVV10 is typically 20 to 30% too narrow, by our tests."], "caution": "Some of these results are doubtful; see the notes after them.", "values": {"conductivity_W_per_m_K": null}, "structure": {"cell": {"a": 9.096, "c": 6.134}, "sites": [["Rb", "3f", 0.2992, 0, 0], ["Rb", "3g", 0.6527, 0, 0.5], ["Se", "4h", "1/3", "2/3", 0.1968], ["S", "2e", 0, 0, 0.3267]], "relaxed_in": "r²SCAN+rVV10", "starting_structure": "a calculated one from the Open Quantum Materials Database"}, "ground_state": {"method": "r²SCAN+rVV10", "program": "dft", "energy_above_hull_meV_per_atom": 8, "magnetic_order": "none"}, "notes_on_the_results": {"notes": ["The conductivity isn't settled, since in displacements as large as thermal motion's at 600 K the cubic forces are 43.4% of the harmonic ones, and we trust force constants of the lattice at rest only up to 30%. The fitted force constants give no imaginary phonon.", "Its phonons' widths are on average 15.0% of their frequencies, counting none as over 100%, where we trust this perturbation theory only up to 8%. Without four-phonon scattering, whose calculated rates are unsure once they are so high, the mean width would be 6.8%. The solution itself came to 0.49 W/(m K), as a mean over directions. That and the figures below may be far off, and count as no values. In our tests, crystals that were too anharmonic mostly came out at 0.4 to 0.9 times their measured conductivities, but CuI at 4 times. The force constants were fitted to the forces in 90 randomly displaced supercells, with Born charges found by perturbation theory with r²SCAN.", "By direction, the solution came to 0.49 W/(m K) in the plane of a and b, and 0.49 along c.", "The heat capacity is 1.12 MJ/(m³ K). In displacements as large as classical thermal motion's, the cubic forces are 43% of the harmonic ones. The strongest bonds set that figure, which says little of a loosely held atom. Over all the modes, most of which carry little heat, the phonons' widths are on average 15.0% of their frequencies, and would be 6.8% without four-phonon scattering. Four-phonon collisions make 20% of the scattering of those that carry the heat.", "Half of the heat is carried by phonons below 28 cm⁻¹, and nine tenths below 66, in a spectrum that reaches 475 and whose widest gap runs from 264 to 473. Half is carried by free paths of over 5.8 nm, in modes that hold 1.3% of the heat capacity. Half is carried by phonons that are faster than 1.5 km/s, and half by those that live longer than 3.6 ps. These medians follow whichever modes still carry the heat, so more scattering can raise them.", "By frequency, in steps of 10 cm⁻¹ from zero, the shares of the heat are 12, 22, 23, 18, 10, 4, 3, 2 and 2%, with 4% above 90. By branch, counted from the lowest at each wavevector, the first 6 carry 30, 16, 28, 3, 3 and 2%, and the other 30 together 17%.", "These are the 8 modes with the largest shares of the heat on this mesh of 891 wavevectors, each with its number of equivalent wavevectors, its frequency, speed and lifetime, and their joint share: branch 3 at q = (1/9, 0, 0), ×6, 14 cm⁻¹, 2.9 km/s, 24 ps, 6.9%; branch 1 at q = (1/9, 0, 0), ×6, 7 cm⁻¹, 1.4 km/s, 76 ps, 5.1%; branch 1 at q = (1/9, 0, 1/11), ×12, 9 cm⁻¹, 1.3 km/s, 35 ps, 3.8%; branch 3 at q = (1/9, 0, 1/11), ×12, 20 cm⁻¹, 2.9 km/s, 4.9 ps, 2.6%; branch 2 at q = (1/9, 0, 1/11), ×12, 11 cm⁻¹, 1.7 km/s, 11 ps, 1.9%; branch 3 at q = (1/9, 1/9, 0), ×6, 24 cm⁻¹, 2.9 km/s, 8.4 ps, 1.9%; branch 3 at q = (0, 0, 1/11), ×2, 12 cm⁻¹, 2.5 km/s, 22 ps, 1.8%; branch 2 at q = (1/9, 0, 0), ×6, 9 cm⁻¹, 1.8 km/s, 15 ps, 1.6%. The modes nearest Γ also stand for the longer waves that the mesh misses, so their shares, and those of the lowest frequencies, depend on the mesh. The four-phonon rates are sampled at random, so the lifetime and share of a mode that is scattered mostly that way can be far off.", "It would be 20% higher without four-phonon scattering, the same with one isotope of each element, and the same by relaxation times. Tunnelling between modes gives 34% of it, or 0.17 W/(m K), which is left out of the shares of the heat above. Our own correction for the longest sound waves, which phono3py's mesh samples poorly, gives 7% of the conductivity. In grains of 100 nm, whose walls scatter every phonon, it is 0.44 W/(m K), or 90% as much. That includes 0.17 W/(m K) of tunnelling, which was calculated again with the walls' scattering added to the modes' widths. Of the heat in those grains, tunnelling aside, half is carried below 30 cm⁻¹ and nine tenths below 69, and the lowest three branches carry 70%. With tunnelling, the conductivity within such a grain is 0.44 W/(m K) along a, 0.44 along b and 0.46 along c. Tunnelling isn't calculated again for the mean values without four-phonon scattering and with one isotope of each element, but is held at 0.17 W/(m K).", "By the fitted force constants, the lowest optical mode at Γ is 47 cm⁻¹, with 61% of its kinetic energy on Rb (53% on Rb1) and 39% on Se; and the lowest mode of the waves that double the cell, at M, is 30 cm⁻¹, moving the atoms mostly perpendicular to c, with 50% of its kinetic energy on Rb (27% on Rb1 and 23% on Rb2) and 49% on Se. Under 40 cm⁻¹ the fit can be off by tens of cm⁻¹, and can hide a weak instability. A mode can be low because its atoms are heavy, so these shares needn't show which atom is held most loosely.", "At 600 K its phonons are strongly damped. Heat then also shifts their frequencies, which is left out, and can change the value by a third or more.", "A separate calculation of its harmonic spectrum, by frozen waves, found no imaginary mode at its own wavevectors."]}, "run_times": {"this_property": ["Drawing of randomly displaced supercells: 1 s on 4 vCPUs (Intel Xeon).", "r²SCAN+rVV10 single point, 94 runs: from 6 s (36 atoms, 2×2×2 k-mesh) to 67 s (60 atoms, 4 k-points) on 16 vCPUs, summing to 35 min.", "r²SCAN DFPT permittivity and Born charges with their ground state (12 atoms, 80 k-points, further k-points of its own for the field's response): 30 s on 16 vCPUs (Intel Xeon).", "phono3py and FourPhonon, phonon Boltzmann transport with three-phonon scattering and randomly sampled four-phonon processes, after a fit of force constants to given forces (12 atoms, 891 three-phonon q-points): 3.2 min on 16 vCPUs (Intel Xeon).", "Together these used 10 vCPU-hours."]}}